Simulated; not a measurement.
{"fragment": "Ir(cyclo[CH2CHCHCHCHCH])", "formula": "IrC6H7", "face": "Ir(100)", "about": "Part of a network of reactions for the thermal atomic layer deposition of Ir on itself. The slab was cut from the crystal at rev-vdW-DF2's lattice (a = 3.859 Å), and is 7.7 Å thick, with its lowest 60% of atoms held. In rev-vdW-DF2 its surface energy is 22% above that of the lowest face that was tried, (111). In rev-vdW-DF2's tests of this slab with Cl, CO and an adatom, a finer k-mesh than the energies' moved an energy of adsorption by up to 0.009 eV (0.5%), a wider cell (where the site was the same) by 0.02 eV (0.9%), and more held layers by 0.06 eV (3.3%), where the percentages are of those energies' mean size. This face is as it was cut. A real clean Ir(100) takes on a denser, nearly hexagonal top layer, which many adsorbates undo, and which wasn't calculated.", "method": "Plane-wave PAW DFT. rev-vdW-DF2 made the structures and vibrations, from starts that learned potentials proposed, and r²SCAN+rVV10, optB88-vdW and RPBE are single points on those structures. optB88-vdW is close kin to rev-vdW-DF2, so their agreement shows little, and RPBE has no dispersion, so it binds large fragments too weakly. A star marks what is adsorbed. Each fragment is alone in its cell on a clean face, where a film that grows is crowded and rough. Energies are electronic, with no zero-point energy unless they say so. The slab is Ir80, with its lowest 48 atoms held, in a cell of 1.19 nm² by 25 Å, with a dipole correction. Its k-mesh is 2×2 shifted for structures and 3×3 shifted for energies, which are extrapolated from a Gaussian smearing of 0.2 eV. Each energy had a search for lower electronic states. rev-vdW-DF2's also tested for a magnet, and the other methods have spin only where it found one. Free molecules and solids were relaxed in rev-vdW-DF2 too, in cells and meshes of their own, and each method has one cutoff for them and the slab. Atoms count as bonded within 1.22 times the sum of their covalent radii plus 0.1 Å, and hollows of different stacking aren't told apart. Wavenumbers are with the slab held still, so by the reduced mass the stretch of a bond to one of its atoms is too low, by up to about half where that atom is much the lighter.", "search": "The learned potential PET-MAD relaxed 112 starts, which were made by docking it at random sites. It then tried 96 changes to the lowest. Another learned potential relaxed 144 more starts. DFT relaxed 5 of the proposed structures.", "known_errors": ["Against 9 binding energies of H, O and small molecules on Ru, Rh and Ir, derived from measurements, the mean absolute error was 0.33 eV (29% of the mean size) in rev-vdW-DF2, 0.49 (43%) in r²SCAN+rVV10, 0.33 (29%) in optB88-vdW and 0.29 (25%) in RPBE. In rev-vdW-DF2, all of them were too strong. RPBE's error is mostly that of NH₃ and two alkanes, which it binds too weakly or not at all. In rev-vdW-DF2, 7 differences between them of over 0.2 eV (0.61 on average) were 25% off, and 100% had the right sign. So rev-vdW-DF2 missed our pass mark (0.2 eV and 25%, with differences under 50% off and 85% right in sign). Trends between faces are barely tested. No measured case had a halogen, a precursor or a large ligand, or was on Mo or a compound.", "In all 26 whole reactions that were checked against tabulated enthalpies (of metal halides, carbonyls and RuO₄), all four methods put the way from the gaseous precursor to the film too far uphill, by a mean 1.6 to 1.9 eV a molecule (47% to 57% of the mean size). Their spread doesn't show this error, and how it's shared among the steps is unknown.", "A random 75 early fragments were searched again, about three times as hard and from another seed. In rev-vdW-DF2 that found a state over 0.1 eV lower (3% of a mean formation energy) in 6 of them, by at most 0.8 eV. The larger ones among them had had about 50 to 65 starts on PET-MAD, where later ones have 112."], "first_starts_that_became_something_else_on_PET-MAD": {"Ir(cyclo[CCH2CHCHCHCH])* + H*": 2, "Ir(cyclo[CCHCHCH2CHCH])* + H*": 2, "Ir(cyclo[CCHCH2CHCHCH])* + H*": 1}, "formation_energy_eV": {"reaction": "Ir(solid) + 6 CH4(g) → Ir(cyclo[CH2CHCHCHCHCH])* + 8.5 H2(g)", "rev-vdW-DF2": 4.76, "r²SCAN+rVV10": 5.29, "optB88-vdW": 4.73, "RPBE": 6.33, "range": "1.60 eV, 30% of their mean size (0.56 eV without RPBE)", "signs": "agree"}, "in_rev-vdW-DF2": {"bonded": "Ir to 4 Ir", "bonds_to_the_slab_Å": {"Ir1–Ir(s)": [2.6, 2.62, 2.63, 2.67]}, "own_bonds_Å": {"Ir1–C2": 2.26, "Ir1–C4": 2.21, "C2–C4": 1.43, "Ir1–C6": 2.21, "C4–C6": 1.43, "C6–C8": 1.51, "Ir1–C11": 2.21, "C8–C11": 1.51, "Ir1–C13": 2.22, "C2–C13": 1.43, "C11–C13": 1.43}, "bader_charge_e": 0.33, "bader_charges_e": {"Ir1": 0.25, "C2": -0.07, "C4": -0.08, "C6": -0.08, "C8": 0.08, "C11": -0.08, "C13": -0.07}, "work_function_eV": {"clean": 5.81, "with_it": 4.61}, "d_band_centre_of_the_bonded_atoms_when_clean_eV": -2.02, "largest_move_of_a_slab_atom_Å": 0.05, "wavenumbers_cm-1": "52 60 67 96 108 124 259 312 319 328 427 545 551 567 780 831 847 875 906 909 934 955 991 1023 1071 1121 1123 1159 1270 1304 1377 1395 1420 1426 1458 2864 3002 3076 3078 3088 3090 3109", "poses_and_their_eV_above_it_on_the_structures_mesh": [["Ir to 4 Ir; C to 1 Ir (×4)", -0.03], ["Ir to 4 Ir", 0.0], ["Ir to 4 Ir; C to 1 Ir (×3)", 0.05], ["Ir to 4 Ir; C to 1 Ir (×3)", 0.12]], "structure_Å": "Ir1 0.00 0.00 1.82; C2 -0.86 0.98 3.67; H3 -1.60 1.78 3.65; C4 -1.28 -0.39 3.58; H5 -2.34 -0.62 3.44; C6 -0.28 -1.40 3.50; H7 -0.60 -2.43 3.29; C8 1.09 -1.15 4.10; H9 1.09 -1.13 5.21; H10 1.79 -1.92 3.77; C11 1.45 0.18 3.48; H12 2.50 0.41 3.24; C13 0.53 1.27 3.56; H14 0.85 2.30 3.40; Ir(s) -1.39 -1.34 0.05; Ir(s) -1.41 1.41 0.04; Ir(s) 1.35 -1.35 0.05; Ir(s) 1.34 1.39 0.04"}, "run_times": ["a search for a fragment's poses with the learned potential PET-MAD (94 atoms): 1,044 s on 16 vCPUs (Intel Xeon).", "relaxations with a learned potential, and not DFT (94 atoms): 15 s on one shared H100.", "rev-vdW-DF2 relaxation of a slab, 6 runs (80 to 94 atoms): 58 to 2,082 s each on 16 vCPUs (AMD EPYC, Intel Xeon).", "rev-vdW-DF2 single point on a slab, with a search for lower electronic states, 4 runs (80 to 94 atoms): 29 to 908 s each on 16 vCPUs (AMD EPYC, Intel Xeon).", "r²SCAN+rVV10 single point on a slab, with a search for lower electronic states, 2 runs (80 to 94 atoms): 193 to 268 s each on 16 vCPUs (AMD EPYC).", "optB88-vdW single point on a slab, with a search for lower electronic states, 2 runs (80 to 94 atoms): 49 to 108 s each on 16 vCPUs (AMD EPYC).", "RPBE single point on a slab, with a search for lower electronic states, 2 runs (80 to 94 atoms): 56 to 151 s each on 16 vCPUs (AMD EPYC, Intel Xeon).", "rev-vdW-DF2 force constants of an adsorbate by finite differences in the DFT code, 3 runs (94 atoms): 650 to 2,222 s each on 16 vCPUs (Intel Xeon)."]}